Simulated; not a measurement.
{"material": "amorphous ZrO₂", "defect": "Rh in place of Zr", "method": "These results are calculated by density functional theory, in the hybrid HSE06 unless a key names another functional. The film is modelled by 6 periodic cells, with no surface, which were chosen from 12 for a low energy and a wide gap. First the learned potential PET-MAD-S 1.6 quenched them from the melt at about 70 K/ps, with springs to keep hot anions from pairing. r²SCAN then aged each by keeping whichever of over 100 local disturbances lowered it, and r²SCAN+rVV10 relaxed it to zero stress. Plain r²SCAN then relaxed its atoms once more. Each site is a random Zr atom of a cell. The film only relaxes about the defect, and isn't melted or annealed with it, so an impurity that was there during growth may be bonded otherwise. Our plane-wave PAW DFT code relaxed each charge at fixed volume and spin, first in r²SCAN (500 eV) from distorted starts and from the neighbouring charges' structures, and then in HSE06 (450 eV) from the best of those, at Γ. Spin–orbit coupling and zero-point motion are left out. Charged cells have Kumagai and Oba's correction, and vertical levels that of Gake et al., both in our own code, with the film's dielectric constants from perturbation theory in r²SCAN, at Γ in one to three of its cells.", "known_error": "In our tests, mostly on vacancies, H and main-group guests in oxides and nitrides, a site's thermodynamic level in HSE06 moved by 0.05 eV in VASP at the same structures (root mean square), by 0.2 in a cell four times as large, and by 0.2 with 60% more starts, which moved a mean of six sites by 0.1. Most hardly moved, and a few by 1 eV or more. Those starts moved HSE06's vertical levels by 0.4 eV, and formation energies in both HSE06 and r²SCAN by 0.2, apart from two sites in Si₃N₄. Where we compared them, HSE06's gaps of such cells lay from about 1.5 eV under measured ones (SiO₂ and AlN) to about 1 over (Nb₂O₅), so whether a level near an edge is in a real film's gap isn't settled.", "check_against_measurements": "In HSE06, eleven vertical levels in amorphous oxides were 0.9 eV from measured absorption, photoemission and detrapping energies (root mean square), which misses our bar of 0.6, though an absorption also has the attraction that these leave out. The error in a change was 1.2 eV, against 2.1 for predicting none. HSE06's thermodynamic levels in two silicate glasses failed against redox potentials in melts: under 80% of pairs were in order, and changes were worse than predicting none. A melt compensates each charge and these cells don't, and the errors follow the defect's charge, by about 1 eV for each unit.", "definitions": "A level is the Fermi level at which two relaxed charges are equal in energy, whatever barrier lies between them. A vertical level keeps the atoms of its first charge, and has no attraction between electron and hole. Each method's edges are its own highest filled and lowest empty levels of the same cell with nothing added. They can be tail states, and they and the film's own traps can lie on the miscoordinated atoms that a fast quench leaves. U is the level at which a charge gains an electron less that at which it loses one. It is given only at sites where every carrier is on or beside the defect, and the spin on the Rh changes in both steps with no bond between anions made or broken, so its mean needn't be the difference of the mean levels. A carrier counts as spread if under about half of it lies in a sphere of 15 atoms' volume. So small a cell can't hold a shallow, hydrogen-like state. A state with no unpaired electron is spin-restricted. Each method has its own state of each charge, which is the lowest that it found, except that one with a spread carrier has to be 0.7 eV lower to count, and one with a carrier trapped elsewhere 0.5 eV. Charges that weren't tried can be lower, as the film itself can trap further carriers. A bond is any contact within 0.45 Å of the covalent radii's sum that no third atom bridges at over 80°. Formation energies have the Fermi level at the method's own valence edge, and exchange atoms with fcc Rh and ω-Zr. They leave out what the glass itself gained, where undoing the defect shows a gain. If the Rh held all the change, its formal valence would be the charge plus 4. An atom's spin or share is that in its Voronoi cell.", "charges_tried": ["+1", "0", "−1", "−2", "−3"], "site": "5 of 6", "place_angstrom": [7.84, 6.55, 7.5], "bonds_of_the_Zr_that_was_there_in_r2scan": "O at 1.95, O at 1.99, O at 2.17, O at 2.22, O at 2.23, O at 2.35, O at 2.56 Å", "the_host_cells_atoms_by_number_of_bonds_in_r2scan": {"O": {"2": 2, "3": 42, "4": 27, "5": 1}, "Zr": {"5": 1, "6": 13, "7": 16, "8": 6}}, "structure_before_relaxing_made_from_the_r2scan_host": {"lattice_angstrom": [[11.204, 0.225, 0.148], [0.222, 10.818, -0.21], [0.147, -0.21, 11.094]], "positions_angstrom": {"O1": [10.89, 10.2, 6.5], "O2": [0.36, 4.47, 8.98], "O3": [2.7, 1.7, 4.26], "O4": [1.97, 10.28, 7.81], "O5": [10.08, 2.82, 10.54], "O6": [5.48, 2.83, 4.78], "O7": [5.04, 0.45, 3.21], "O8": [6.17, 8.89, 4.09], "O9": [1.92, 9.09, 10.5], "O10": [4.14, 3.15, 9.76], "O11": [0.84, 1.11, 2.37], "O12": [7.77, 1.85, 2.73], "O13": [2.63, 1.55, 0.39], "O14": [1.19, 3.8, 0.32], "O15": [4.67, 7.08, 9.78], "O16": [3.24, 2.9, 6.46], "O17": [1.28, 7.68, 4.29], "O18": [2.52, 5.21, 7.84], "O19": [7.47, 0.06, 6.06], "O20": [2.7, 5.44, 1.47], "O21": [10.28, 1.81, 4.56], "O22": [6.87, 7.38, 0.7], "O23": [0.3, 4.13, 6.04], "O24": [10.19, 2.56, 7.76], "O25": [10.8, 9.93, 1.43], "O26": [4.38, 7.54, 1.71], "O27": [7.12, 6.85, 3.22], "O28": [11.03, 7.25, 10.78], "O29": [4.79, 0.23, 5.97], "O30": [9.69, 4.94, 4.52], "O31": [9.7, 10.87, 9.05], "O32": [9.7, 5.46, 0.85], "O33": [10.07, 2.91, 2.05], "O34": [9.14, 7.84, 1.9], "O35": [2.51, 10.11, 5.38], "O36": [2.15, 5.13, 4.26], "O37": [9.0, 8.88, 10.55], "O38": [9.23, 0.97, 0.76], "O39": [6.36, 2.26, 7.9], "O40": [8.51, 8.19, 6.68], "O41": [6.8, 10.05, 9.03], "O42": [8.43, 10.26, 3.4], "O43": [9.81, 7.74, 4.38], "O44": [4.18, 0.34, 8.48], "O45": [7.2, 5.64, 5.64], "O46": [0.42, 6.78, 6.59], "O47": [3.89, 7.79, 4.62], "O48": [4.35, 9.53, 10.66], "O49": [1.83, 1.82, 8.64], "O50": [10.95, 10.18, 3.94], "O51": [1.6, 7.66, 1.62], "O52": [2.91, 10.03, 2.82], "O53": [8.48, 4.42, 7.31], "O54": [7.82, 2.66, 5.45], "O55": [4.72, 5.53, 3.45], "O56": [4.66, 5.13, 5.95], "O57": [5.74, 7.42, 6.9], "O58": [7.32, 7.23, 9.29], "O59": [0.99, 1.46, 6.32], "O60": [2.79, 7.69, 7.61], "O61": [0.53, 0.34, 10.2], "O62": [7.14, 1.96, 10.75], "O63": [0.31, 8.46, 8.47], "O64": [6.81, 9.99, 0.74], "O65": [9.6, 6.25, 8.82], "O66": [7.54, 4.67, 2.09], "O67": [2.15, 6.25, 10.26], "O68": [5.98, 4.94, 8.21], "O69": [3.77, 3.03, 2.38], "O70": [11.19, 6.23, 2.79], "O71": [7.97, 4.44, 10.28], "O72": [5.27, 4.54, 0.44], "Zr73": [6.42, 3.89, 6.37], "Zr74": [3.07, 7.94, 0.08], "Zr75": [6.74, 1.24, 4.27], "Zr76": [5.82, 5.89, 1.76], "Zr77": [6.13, 8.51, 10.31], "Zr78": [9.62, 4.12, 9.04], "Zr79": [8.42, 3.24, 0.89], "Zr80": [3.2, 1.03, 2.34], "Zr81": [0.26, 2.06, 0.53], "Zr82": [7.96, 0.06, 10.62], "Zr83": [11.11, 0.8, 8.26], "Zr84": [11.08, 8.49, 2.81], "Zr85": [0.84, 6.49, 8.65], "Zr86": [8.92, 6.85, 10.73], "Zr87": [10.99, 9.47, 10.43], "Zr88": [6.07, 3.49, 9.68], "Zr89": [9.68, 0.8, 2.75], "Zr90": [4.27, 6.28, 7.85], "Zr91": [3.67, 3.69, 4.51], "Zr92": [6.09, 0.3, 7.6], "Zr93": [0.67, 5.75, 0.69], "Zr94": [7.34, 8.83, 2.36], "Zr95": [0.93, 0.61, 4.47], "Zr96": [1.55, 3.49, 7.53], "Zr97": [9.26, 9.5, 5.44], "Zr98": [3.29, 3.73, 0.51], "Zr99": [2.96, 0.88, 6.88], "Zr100": [2.69, -0.08, 9.9], "Zr101": [9.7, 3.31, 5.79], "Zr102": [1.42, 8.63, 6.53], "Zr103": [9.01, 5.92, 2.86], "Zr104": [5.75, 6.85, 4.9], "Zr105": [2.85, 6.77, 3.14], "Zr106": [4.32, 9.78, 4.24], "Zr107": [0.25, 5.83, 4.84], "Rh108": [7.84, 6.55, 7.5]}}, "gap_in_hse06_ev": 5.26, "gap_in_r2scan_ev": 4.09, "levels": [{"charges": "+1/0", "above_valence_edge_in_hse06_ev": 1.29, "below_conduction_edge_in_hse06_ev": 3.97, "above_valence_edge_in_r2scan_ev": 0.78}, {"charges": "0/−1", "above_valence_edge_in_hse06_ev": 1.99, "below_conduction_edge_in_hse06_ev": 3.27, "above_valence_edge_in_r2scan_ev": 1.5}, {"charges": "−1/−2", "above_valence_edge_in_hse06_ev": 3.38, "below_conduction_edge_in_hse06_ev": 1.88, "above_valence_edge_in_r2scan_ev": 2.69}, {"charges": "−2/−3", "above_valence_edge_in_hse06_ev": 4.19, "below_conduction_edge_in_hse06_ev": 1.07, "above_valence_edge_in_r2scan_ev": 3.14}], "vertical_levels": [{"from_charge": "+1", "to_charge": "0", "above_valence_edge_in_hse06_ev": 2.56, "below_conduction_edge_in_hse06_ev": 2.7}, {"from_charge": "0", "to_charge": "+1", "above_valence_edge_in_hse06_ev": 0.3, "below_conduction_edge_in_hse06_ev": 4.96}, {"from_charge": "0", "to_charge": "−1", "above_valence_edge_in_hse06_ev": 2.93, "below_conduction_edge_in_hse06_ev": 2.33}, {"from_charge": "−1", "to_charge": "0", "above_valence_edge_in_hse06_ev": 1.06, "below_conduction_edge_in_hse06_ev": 4.2}, {"from_charge": "−1", "to_charge": "−2", "above_valence_edge_in_hse06_ev": 4.81, "below_conduction_edge_in_hse06_ev": 0.45}, {"from_charge": "−2", "to_charge": "−1", "above_valence_edge_in_hse06_ev": 1.95, "below_conduction_edge_in_hse06_ev": 3.31}, {"from_charge": "−3", "to_charge": "−2", "above_valence_edge_in_hse06_ev": 2.65, "below_conduction_edge_in_hse06_ev": 2.61}], "u_by_charge_in_hse06_ev": {"0": 0.7, "−1": 1.4, "−2": 0.8}, "states_in_hse06": [{"charge": "+1", "unpaired_electrons": 2, "carriers": "on or beside the defect", "lowest_of_the_charges_tried_at_fermi_levels": "below 1.29 eV", "formation_energy_in_r2scan_ev": 9.15, "correction_included_in_hse06_ev": 0.04, "bonds_of_the_added_Rh": "O at 1.76, O at 1.94, O at 1.94, O at 1.99, O at 2.15, O at 2.28 Å", "atoms_with_most_spin": [{"atom": "Rh108", "spin": 0.97}, {"atom": "O40", "spin": 0.79, "from_the_added_atom_angstrom": 1.8, "bonds": "Rh at 1.76, Zr at 2.41 Å"}], "other_minima": [{"uncorrected_energy_over_this_in_hse06_ev": 0.23, "unpaired_electrons": 0}, {"uncorrected_energy_over_this_in_hse06_ev": 0.96, "unpaired_electrons": 4}], "unpaired_electrons_tried_in_either_method": [0, 2, 4], "starts": {"HSE06": 9, "r²SCAN": 19}, "largest_force_ev_per_angstrom": 0.012, "relaxed_positions_of_atoms_that_moved_over_0.15_angstrom": {"O2": [0.39, 4.31, 8.99], "O10": [4.14, 3.4, 9.69], "O19": [7.48, -0.08, 6.15], "O40": [8.47, 7.78, 6.77], "O48": [4.38, 9.42, 10.52], "O58": [7.41, 7.17, 9.19], "O60": [3.09, 7.78, 7.35], "O63": [0.45, 8.41, 8.54], "O65": [9.79, 6.17, 9.0], "Zr85": [0.65, 6.38, 8.69], "Rh108": [7.44, 6.48, 7.37]}}, {"charge": "0", "unpaired_electrons": 1, "carriers": "on or beside the defect", "lowest_of_the_charges_tried_at_fermi_levels": "above 1.29 eV and below 1.99 eV", "formation_energy_in_r2scan_ev": 9.94, "bonds_of_the_added_Rh": "O at 1.87, O at 1.87, O at 1.94, O at 2.01, O at 2.21 Å", "atoms_with_most_spin": [{"atom": "Rh108", "spin": 0.61}, {"atom": "O40", "spin": 0.16, "from_the_added_atom_angstrom": 1.9, "bonds": "Rh at 1.87, Zr at 1.96 Å"}, {"atom": "O58", "spin": 0.16, "from_the_added_atom_angstrom": 1.9, "bonds": "Rh at 1.87, Zr at 2.04, Zr at 2.22 Å"}], "other_minima": [{"uncorrected_energy_over_this_in_hse06_ev": 0.75, "unpaired_electrons": 3}], "unpaired_electrons_tried_in_either_method": [1, 3, 5], "starts": {"HSE06": 3, "r²SCAN": 13}, "largest_force_ev_per_angstrom": 0.012, "relaxed_positions_of_atoms_that_moved_over_0.15_angstrom": {"O10": [4.14, 3.46, 9.69], "O24": [10.37, 2.57, 7.78], "O40": [8.33, 8.16, 6.7], "O53": [8.49, 4.12, 7.29], "O60": [3.01, 7.74, 7.37], "O68": [6.12, 5.07, 8.18], "Zr85": [0.63, 6.41, 8.66], "Rh108": [7.41, 6.71, 7.46]}}, {"charge": "−1", "unpaired_electrons": 0, "carriers": "on or beside the defect", "lowest_of_the_charges_tried_at_fermi_levels": "above 1.99 eV and below 3.38 eV", "formation_energy_in_r2scan_ev": 11.43, "correction_included_in_hse06_ev": 0.1, "bonds_of_the_added_Rh": "O at 1.96, O at 1.96, O at 1.98, O at 2.07, O at 2.16 Å", "other_minima": [{"uncorrected_energy_over_this_in_hse06_ev": 0.62, "unpaired_electrons": 2}], "unpaired_electrons_tried_in_either_method": [0, 2, 4], "starts": {"HSE06": 2, "r²SCAN": 16}, "largest_force_ev_per_angstrom": 0.046, "relaxed_positions_of_atoms_that_moved_over_0.15_angstrom": {"O10": [4.13, 3.36, 9.72], "O40": [8.28, 8.13, 6.65], "O53": [8.49, 4.22, 7.29], "O60": [2.94, 7.73, 7.42], "O65": [9.72, 6.18, 8.94], "Zr85": [0.65, 6.4, 8.66], "Zr97": [9.16, 9.37, 5.57], "Rh108": [7.32, 6.58, 7.42]}}, {"charge": "−2", "unpaired_electrons": 1, "carriers": "on or beside the defect", "lowest_of_the_charges_tried_at_fermi_levels": "above 3.38 eV and below 4.19 eV", "formation_energy_in_r2scan_ev": 14.13, "correction_included_in_hse06_ev": 0.35, "bonds_of_the_added_Rh": "O at 1.98, O at 2.03, O at 2.11, O at 2.23, O at 2.32 Å", "atoms_with_most_spin": [{"atom": "Rh108", "spin": 0.83}, {"atom": "O57", "spin": 0.11, "from_the_added_atom_angstrom": 2.3, "bonds": "Zr at 2.03, Zr at 2.04, Rh at 2.32 Å"}], "other_minima": [{"uncorrected_energy_over_this_in_hse06_ev": 0.48, "unpaired_electrons": 1}, {"uncorrected_energy_over_this_in_hse06_ev": 0.53, "unpaired_electrons": 3}], "unpaired_electrons_tried_in_either_method": [1, 3], "starts": {"HSE06": 3, "r²SCAN": 16}, "largest_force_ev_per_angstrom": 0.018, "relaxed_positions_of_atoms_that_moved_over_0.15_angstrom": {"O24": [10.38, 2.59, 7.78], "O40": [8.23, 8.21, 6.61], "O47": [3.89, 7.81, 4.46], "O53": [8.49, 4.14, 7.3], "O57": [5.31, 7.62, 6.76], "O60": [2.66, 7.64, 7.66], "O65": [9.78, 6.19, 8.98], "Zr97": [9.14, 9.39, 5.54], "Rh108": [7.29, 6.61, 7.42]}}, {"charge": "−3", "unpaired_electrons": 0, "carriers": "on or beside the defect", "lowest_of_the_charges_tried_at_fermi_levels": "above 4.19 eV", "formation_energy_in_r2scan_ev": 17.27, "correction_included_in_hse06_ev": 0.77, "bonds_of_the_added_Rh": "O at 2.04, O at 2.07, O at 2.09, O at 2.25 Å", "other_minima": [{"uncorrected_energy_over_this_in_hse06_ev": 0.07, "unpaired_electrons": 0}, {"uncorrected_energy_over_this_in_hse06_ev": 0.19, "unpaired_electrons": 2}], "unpaired_electrons_tried_in_either_method": [0, 2, 4], "starts": {"HSE06": 3, "r²SCAN": 18}, "largest_force_ev_per_angstrom": 0.019, "relaxed_positions_of_atoms_that_moved_over_0.15_angstrom": {"O1": [10.74, 10.12, 6.57], "O6": [5.5, 2.99, 4.82], "O8": [6.25, 9.17, 3.99], "O10": [4.2, 2.89, 9.9], "O19": [7.46, 0.2, 6.0], "O20": [2.57, 5.36, 1.58], "O27": [7.01, 7.02, 3.15], "O28": [11.07, 7.3, 10.97], "O30": [9.84, 4.85, 4.45], "O40": [7.79, 8.31, 6.19], "O45": [7.49, 5.67, 5.2], "O47": [4.14, 7.81, 4.4], "O55": [4.59, 5.33, 3.3], "O56": [4.93, 5.52, 5.93], "O57": [5.19, 7.98, 6.93], "O58": [7.55, 7.24, 9.12], "O60": [2.59, 7.66, 7.73], "O65": [9.89, 6.19, 9.07], "O68": [5.67, 4.76, 8.24], "O72": [5.19, 4.66, 0.39], "Zr73": [6.53, 4.21, 6.37], "Zr77": [6.28, 8.36, 10.07], "Zr90": [4.3, 6.4, 7.76], "Zr103": [8.9, 5.99, 3.03], "Zr104": [6.13, 7.28, 5.26], "Rh108": [7.97, 6.47, 7.05]}}]}